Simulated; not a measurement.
{"formula": "NbMnIrGa", "space_group": "F-43m", "property": "magnetic ground state among collinear orders", "method": {"name": "r²SCAN", "program": "dft", "known_error": "On metals of V to Ni other than oxides and halides in our tests, it told rightly whether a magnet has a net moment or is an antiferromagnet in 82 of 96, made strong magnets' net moments 14% too large on average, and gave moments to 13 of 22 that have no magnetic order. Its competing phases and elements may have used any of our builds. Put on one zero, their energies agreed within 0.13 meV per atom in nine of ten, but about one magnetic run in fifty ended in another state."}, "notes": ["The moments are spins alone, and a site's is that within a sphere whose radius is about 0.4 of its atom's shortest bond.", "The values with spin–orbit coupling rest on a further run, with no atom moved and the spins started along c. All the others leave it out.", "Plain r²SCAN's moments in the antiferromagnetic metals that we tested were about right where the measured ones are large, but 1 to 2 μB too high where those are about 2 μB or less. Plain r²SCAN also gives moments, small or large, to many metals that have no magnetic order."], "caution": "Some of these results are doubtful; see the notes after them.", "structure": {"cell": {"a": 6.213}, "sites": [["Nb", "4a", 0, 0, 0], ["Mn", "4c", 0.25, 0.25, 0.25], ["Ir", "4d", 0.75, 0.75, 0.75], ["Ga", "4b", 0.5, 0.5, 0.5]], "relaxed_in": "r²SCAN", "starting_structure": "a calculated one from the Open Quantum Materials Database"}, "values": {"magnetic_order": "antiferromagnetic", "kind_of_order_is_decided_in_this_method": true, "net_moment_μB_per_formula_unit": 0.0, "site_moments_μB": {"Mn": [3.47, -3.47], "Ir": [0.07, -0.07]}, "with_spin_orbit": {"sizes_of_spin_moments_μB": {"Mn": 3.46}}, "without_it_on_the_same_k_points": {"sizes_of_spin_moments_μB": {"Mn": 3.46}}, "list_of_orders": [{"order": "the ground state's order (spins opposed in 2/3 of the Mn–Mn pairs at 4.41 Å and none at 6.24 Å)", "energy_meV_per_magnetic_atom": -218}, {"order": "spins opposed in 2/3 of the Mn–Mn pairs at 4.41 Å and 1/3 at 6.24 Å", "energy_meV_per_magnetic_atom": -165}, {"order": "spins opposed in half of the Mn–Mn pairs at 4.41 Å and all at 6.24 Å", "energy_meV_per_magnetic_atom": -80}, {"order": "parallel spins", "energy_meV_per_magnetic_atom": 0}]}, "ground_state": {"method": "r²SCAN", "program": "dft", "energy_above_hull_meV_per_atom": 121}, "notes_on_the_results": {"notes": ["By their coarse meshes of k-points, the list's energies can be several meV off.", "Spins are opposed in 2/3 of the Mn–Mn pairs at 4.39 Å and in none at 6.21 Å. The spins form alternating (100) layers, 3.1 Å apart.", "This is the lowest state found from five collinear starts. The list's distances and energies, per Mn, are from rougher runs with fewer k-points, on the structure relaxed from parallel spins. With the two compared states relaxed and with the full k-points, this state lies 228 meV per Mn below parallel spins.", "In its magnetic order, a distortion strains the crystal by up to 2.1%, which is averaged out in the structure that is given."]}}